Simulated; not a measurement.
{"formula": "Ag5Au5In", "space_group": "P-1", "property": "relaxed structure and formation energy", "method": {"name": "r²SCAN", "program": "dft", "known_error": "On alloys and other crystals with few anions or none in our tests, it missed measured formation enthalpies by 0.05 eV per atom and volumes by 1.5% on average. Its competing phases and elements may have used any of our builds. Put on one zero, their energies agreed within 0.13 meV per atom in nine of ten, but about one magnetic run in fifty ended in another state."}, "notes": ["The values with spin–orbit coupling rest on a further run, with no atom moved. All the others leave it out.", "The hull is built from a list of measured and predicted phases of these elements, in the same method. Most of those were relaxed by a learned potential and then loosely by DFT, which in a few left the potential's cell as it was.", "In our tests the cohesive energies of 22 transition metals missed by 0.4 eV per atom on average, and a compound carries its elements' errors in proportion.", "The states at the Fermi level are averaged over about 0.1 eV.", "A label such as Ag1 counts that element's sites, in the structure's order.", "The formation energy is relative to fcc Ag, fcc Au and tetragonal In.", "Our list of phases has no other structure of this formula, so none was compared."], "structure": {"cell": {"a": 5.356, "b": 5.502, "c": 7.103, "alpha": 99.77, "beta": 97.85, "gamma": 95.8}, "sites": [["Ag", "1a", 0, 0, 0], ["Ag", "2i", 0.0363, 0.7165, 0.6361], ["Ag", "2i", 0.4892, 0.7474, 0.8937], ["Au", "1h", 0.5, 0.5, 0.5], ["Au", "2i", 0.2409, 0.2388, 0.7287], ["Au", "2i", 0.299, 0.9093, 0.3424], ["In", "1c", 0, 0.5, 0]], "relaxed_in": "r²SCAN", "before_relaxation": {"source": "a calculated one from the Alexandria database", "space_group": "P-1", "cell": {"a": 5.337, "b": 5.71, "c": 7.173, "alpha": 102.3, "beta": 96.06, "gamma": 97.47}, "sites": [["Ag", "1a", 0, 0, 0], ["Ag", "2i", 0.0683, 0.7229, 0.6321], ["Ag", "2i", 0.4855, 0.7348, 0.9174], ["Au", "1h", 0.5, 0.5, 0.5], ["Au", "2i", 0.225, 0.2391, 0.7151], ["Au", "2i", 0.3188, 0.9523, 0.3309], ["In", "1c", 0, 0.5, 0]]}}, "values": {"formation_energy_eV_per_atom": -0.03, "energy_above_hull_meV_per_atom": 82, "cohesive_energy_eV_per_atom": 3.11, "band_gap_eV": 0.0, "states_at_fermi_level_per_eV_per_atom": 0.27, "unenhanced_sommerfeld_coefficient_mJ_per_K2_per_mol_of_atoms": 0.63, "density_g_per_cm3": 13.43, "volume_Å3_per_atom": 18.43, "magnetic_order": "none", "formation_energy_with_spin_orbit_eV_per_atom": -0.027, "band_gap_with_spin_orbit_eV": 0.0, "states_at_fermi_level_with_spin_orbit_per_eV_per_atom": 0.28, "dimensions_of_bonding": 3, "is_polar": false, "nearest_neighbours_Å": {"Ag–In": 2.75, "Au–In": 2.75, "Ag–Ag": 2.76, "Au–Au": 2.76}, "neighbours": {"Ag1": "2 In at 2.75 Å, 6 Ag (2 at 2.83, 2 at 2.88 and 2 at 3.21 Å) and 4 Au (2 at 2.87 and 2 at 2.88 Å) [distorted icosahedron]", "Ag2": "3 Ag (1 at 2.76, 1 at 2.80 and 1 at 2.83 Å), 7 Au at 2.86 to 3.08 Å and 1 In at 3.05 Å", "Ag3": "5 Ag at 2.80 to 3.33 Å, 6 Au (4 at 2.85 to 2.97 and 2 at 3.44 to 3.48 Å) and 2 In at 3.07 and 3.23 Å", "Au1": "6 Au (2 at 2.76, 2 at 2.92 and 2 at 3.27 Å) and 6 Ag (2 at 2.91, 2 at 2.96 and 2 at 3.06 Å)", "Au2": "1 In at 2.75 Å, 4 Au (2 at 2.76, 1 at 2.88 and 1 at 3.09 Å) and 6 Ag at 2.85 to 3.08 Å", "Au3": "6 Au at 2.76 to 3.27 Å, 5 Ag (4 at 2.86 to 2.97 and 1 at 3.48 Å) and 1 In at 3.15 Å", "In": "4 Au (2 at 2.75 and 2 at 3.15 Å) and 8 Ag at 2.75 to 3.23 Å [distorted icosahedron]"}, "lowest_mixture_of_other_formulas": [{"formula": "Ag4Au3", "space_group": "Immm", "share_of_atoms": 0.636, "formation_energy_eV_per_atom": -0.074, "structure_is_from": "Alexandria"}, {"formula": "AgAu", "space_group": "P4/mmm", "share_of_atoms": 0.182, "formation_energy_eV_per_atom": -0.079, "structure_is_by_analogy": true}, {"formula": "AuIn", "space_group": "Cmcm", "share_of_atoms": 0.182, "formation_energy_eV_per_atom": -0.28, "structure_is_from": "our own calculations"}], "energy_above_that_mixture_meV_per_atom": 82}, "notes_on_the_results": {"notes": ["DFT reaches this structure both by itself and after a learned potential has taken the relaxation's first steps. No distortion of lower symmetry was looked for, except any that an order of spins or orbitals brings, so the crystal may be unstable against one.", "No lower state came from starting with parallel spins."]}, "run_times": {"relaxation_and_ground_state": ["The learned potential PET-MAD, first guess at the structure, which DFT may not use (11 atoms): 12 s on 4 vCPUs (AMD EPYC).", "r²SCAN single point, 2 runs (11 atoms, 48 k-points, spin-polarised): 32 to 36 s each on 4 vCPUs (Intel Xeon).", "r²SCAN single point, 4 runs (11 atoms): from 13 s (192 k-points, light settings) to 37 s (480 k-points) on 16 vCPUs (Intel Xeon), summing to 98 s.", "r²SCAN relaxation, 4 runs (11 atoms): from 11 s (75 k-points, 4 steps) to 60 s (480 k-points, 5 steps) on 16 vCPUs (Intel Xeon), summing to 2.7 min.", "r²SCAN single point with band energies (11 atoms, 240 k-points, bands at 562 k-points): 53 s on 16 vCPUs (Intel Xeon).", "r²SCAN single point with density of states (11 atoms, 96 k-points, 768-point k-mesh for the density of states): 31 s on 16 vCPUs (Intel Xeon).", "r²SCAN+SOC single point with density of states (11 atoms, 96 k-points, 768-point k-mesh for the density of states): 2.7 min on 16 vCPUs (Intel Xeon).", "Together these used 2.3 vCPU-hours."]}}